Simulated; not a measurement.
{"formula": "Fe3Se4", "space_group": "C2/m", "property": "magnetic moments under pressure", "method": {"name": "r²SCAN, from cells of slightly less and more volume with the shape and atoms relaxed, at 0 K", "program": "dft", "known_error": "In our tests of r²SCAN on three strongly magnetic metals, the net moment's fall with pressure was within 12% of the measured one in two of them, but three times too small in YFe₂, and in 29 crystals whose d ln m/d ln V was 1 or more, another meta-GGA found no magnetic order in half, and typically differed by a factor of two in the rest."}, "notes": ["The remaining notes are on the crystal's structure and ground state.", "A real form can lie above another if it is made at high pressure or temperature. DFT can also misrank two forms, as r²SCAN puts rutile above anatase, and hcp Co above bcc.", "Without a U, r²SCAN can turn an insulating sulfide or selenide with moments into a metal, as r²SCAN did GaV₄S₈ in our tests, though most such metals had no gap in HSE06 either.", "r²SCAN can give a metal moments that are too large, or that the real one lacks, and can choose the wrong order."], "caution": "Some of these results are doubtful; see the notes after them.", "structure": {"cell": {"a": 14.853, "b": 3.445, "c": 7.17, "beta": 128.33}, "sites": [["Fe", "2a", 0, 0, 0], ["Fe", "4i", 0.227, 0, 0.3106], ["Se", "4i", 0.1226, 0, 0.4731], ["Se", "4i", 0.3764, 0, 0.0098]], "relaxed_in": "r²SCAN", "starting_structure": "a measured one from the Crystallography Open Database"}, "values": {"log_moment_slope_with_log_volume": 0.13, "hydrostatic_bulk_modulus_GPa": null}, "ground_state": {"method": "r²SCAN", "program": "dft", "energy_above_hull_meV_per_atom": 83, "magnetic_order": "antiferromagnetic"}, "notes_on_the_results": {"notes": ["With 2% less and more volume (steps of 0.02 in ln V), and the shape and atoms relaxed, in the same magnetic order, the pressure changes by +0.43 and −0.32 GPa, which is a bulk modulus of 18.6 GPa. Each 1% of volume changes a by 0.67%, b by 0.05% and c by 0.73%, and the angles too. Since layers, chains and molecules are too easily squeezed without dispersion forces, that modulus can't be trusted, and nor can a slope per GPa, so neither counts as a result.", "The integral of the spin density's size, which is 1.50 μB per atom, changes by −0.27% when squeezed and by +0.25% when stretched, so d ln m/d ln V is 0.13.", "The remaining notes are on the crystal's structure and ground state.", "The crystal's relaxation moved far from the starting structure.", "Its volume ends 16% larger and its cell's a ends 17% longer than in the measured structure from which it began, which is beyond the usual error.", "Another structure of this formula, one built by analogy with a form of Co₃Se₄, in space group Fd-3m, lies 26 meV per atom below the crystal.", "Another structure of this formula, a measured one (COD 1527086) in space group C2/m too but with its atoms arranged differently, lies 13 meV per atom above the crystal.", "In its magnetic order, a distortion strains the crystal by up to 0.3% and shifts atoms by up to 0.04 Å, which is averaged out in the structure that is given."]}, "run_times": {"this_property": ["r²SCAN relaxation in a fixed cell, 11 runs (14 atoms, 336 k-points, spin-polarised): from 45 s (1 step) to 1.8 min (5 steps) on 16 vCPUs (AMD EPYC), summing to 15 min."]}}